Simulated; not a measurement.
{"formula": "CsPrHgSe3", "space_group": "Cmcm", "property": "lattice thermal conductivity", "of": {"temperature_K": 300}, "method": {"name": "the phonons' Boltzmann equation with three-phonon, four-phonon and isotope scattering, and wave-like tunnelling between branches, on forces from r²SCAN+rVV10", "program": "Our DFT code, phono3py 4.13 and FourPhonon 1.3, with our own scripts for the force constants", "known_error": "In our test of r²SCAN near 300 K on 44 crystals that are bonded in three dimensions, it lay typically 13% above single crystals' measured values and 50% above polycrystals', and one in ten was off by a factor of 2."}, "notes": ["The conductivity is a mean over directions, for the perfect lattice as it is at 0 K, whether or not that survives to this temperature.", "The force constants were fitted to the forces in 118 randomly displaced supercells, with Born charges found by perturbation theory in our DFT code with r²SCAN.", "The strongest bonds set the cubic forces' share, which says little of a loosely held atom.", "The carriers' medians are weighted by the heat that each mode carries, and that of the free path needn't be the product of the other two. These medians follow whichever modes still carry the heat, so more scattering can raise them.", "The carriers' speed along a direction is only its part that way, and the figures that name no direction are of the mean.", "Branches are counted from the lowest at each wavevector.", "The phonons' mesh has 750 wavevectors, and a listed mode's share of the heat is that of all its equivalent wavevectors together. The modes nearest Γ also stand for the longer waves that the mesh misses, so their shares, and those of the lowest frequencies, depend on the mesh. The four-phonon rates are sampled at random, so the lifetime and share of a mode that is scattered mostly that way can be far off.", "Tunnelling between branches is in the conductivity, and is left out of the shares of the heat and of the medians.", "The 4f levels of Pr, which scatter phonons and hold heat in a real crystal, are left out.", "An element's sites are numbered in the order in which the structure lists them.", "Wavevectors q are in the reciprocal axes of the conventional cell. After ≡ comes the shortest equivalent one.", "Our tests of these vibrations against measurement had no crystal with a partly filled 4f shell in the core.", "The values leave out spin–orbit coupling.", "The remaining notes are on the crystal's structure and ground state.", "Pr is calculated as trivalent, with its 4f electrons held in the core, so their moment and levels are left out. Its PAW file is pslibrary's, regenerated with an added f projector that was set by agreement with VASP.", "The gap in r²SCAN+rVV10 is typically 20 to 30% too narrow, by our tests.", "With spin–orbit coupling a gap in r²SCAN+rVV10 is usually too narrow, so it needn't be nearer the real one than the gap without.", "The ground state's values with spin–orbit coupling are our DFT code's without it, plus the changes that VASP finds in r²SCAN, since our DFT code can't add it with our PAW files that hold 4f electrons in the core."], "caution": "The crystal's structure or ground state is in some doubt; see the notes after the results.", "structure": {"cell": {"a": 4.367, "b": 15.758, "c": 11.336}, "sites": [["Cs", "4c", 0, 0.2569, 0.25], ["Pr", "4a", 0, 0, 0], ["Hg", "4c", 0, 0.5458, 0.25], ["Se", "4c", 0, 0.9376, 0.25], ["Se", "8f", 0, 0.3733, 0.549]], "relaxed_in": "r²SCAN+rVV10", "starting_structure": "a measured one from the Crystallography Open Database"}, "values": {"conductivity_W_per_m_K": 0.86, "conductivity_by_axis_W_per_m_K": {"a": 1.3, "b": 0.41, "c": 0.91}, "isotopically_pure_conductivity_W_per_m_K": 0.87, "conductivity_in_100_nm_grains_W_per_m_K": 0.7, "conductivity_by_axis_within_one_100_nm_grain_W_per_m_K": {"a": 1.0, "b": 0.32, "c": 0.76}, "frequency_below_which_heat_is_carried_in_100_nm_grains_cm-1": {"50%": 35, "90%": 91}, "percent_of_heat_by_the_lowest_three_branches_in_100_nm_grains": 47, "lattice_thermal_diffusivity_mm2_per_s": 0.7, "isochoric_heat_capacity_MJ_per_m3_K": 1.24, "heat_carriers": {"median_free_path_nm": 10, "median_speed_km_per_s": 1.4, "median_lifetime_ps": 9.1, "percent_of_heat_capacity_that_carries_half_the_heat": 1.9}, "heat_carriers_along_the_best_direction": {"median_speed_km_per_s": 1.2, "median_lifetime_ps": 8.0, "percent_of_heat_capacity_that_carries_half_the_heat": 1.4}, "heat_carriers_along_the_worst_direction": {"median_speed_km_per_s": 1.0, "median_lifetime_ps": 18, "percent_of_heat_capacity_that_carries_half_the_heat": 0.27}, "frequency_below_which_heat_is_carried_cm-1": {"50%": 28, "90%": 84}, "percent_of_heat_by_frequency_cm-1": {"0 to 20": 32, "20 to 40": 32, "40 to 60": 14, "60 to 80": 8, "80 to 100": 6, "100 to 120": 1, "120 to 140": 2, "over 140": 4}, "percent_of_heat_by_branch": {"1": 16, "2": 19, "3": 21, "4": 5, "5": 3, "6": 2, "7 to 36": 34}, "modes_that_carry_the_most_heat": [{"branch": 3, "at": "q = (1/15, 0, 0)", "equivalent_wavevectors": 2, "frequency_cm-1": 16, "speed_km_per_s": 2.9, "lifetime_ps": 75, "percent_of_heat": 4.3}, {"branch": 3, "at": "q = (0, 0, 1/5)", "equivalent_wavevectors": 2, "frequency_cm-1": 20, "speed_km_per_s": 2.9, "lifetime_ps": 35, "percent_of_heat": 2.4}, {"branch": 2, "at": "q = (1/15, 0, 0)", "equivalent_wavevectors": 2, "frequency_cm-1": 9, "speed_km_per_s": 1.7, "lifetime_ps": 92, "percent_of_heat": 1.9}, {"branch": 3, "at": "q = (1/15, 1/5, 0)", "equivalent_wavevectors": 4, "frequency_cm-1": 19, "speed_km_per_s": 2.7, "lifetime_ps": 22, "percent_of_heat": 1.9}, {"branch": 3, "at": "q = (0, 1/5, 0)", "equivalent_wavevectors": 2, "frequency_cm-1": 10, "speed_km_per_s": 2.2, "lifetime_ps": 67, "percent_of_heat": 1.7}, {"branch": 2, "at": "q = (1/15, 0, 1/5)", "equivalent_wavevectors": 4, "frequency_cm-1": 16, "speed_km_per_s": 1.9, "lifetime_ps": 40, "percent_of_heat": 1.7}, {"branch": 2, "at": "q = (0, 0, 1/5)", "equivalent_wavevectors": 2, "frequency_cm-1": 10, "speed_km_per_s": 1.7, "lifetime_ps": 72, "percent_of_heat": 1.7}, {"branch": 3, "at": "q = (0, 1/5, 1/5)", "equivalent_wavevectors": 4, "frequency_cm-1": 21, "speed_km_per_s": 2.7, "lifetime_ps": 18, "percent_of_heat": 1.6}], "heat_capacity_weighted_anharmonic_linewidth_percent_of_frequency": 3.5, "cubic_forces_at_classical_thermal_displacements_percent_of_harmonic": 23, "four_phonon_percent_of_heat_carrying_phonons_scattering": 16, "tunnelling_percent_of_conductivity": 10}, "ground_state": {"method": "r²SCAN+rVV10", "program": "our DFT code", "energy_above_hull_meV_per_atom": 0, "magnetic_order_without_4f_moments": "none"}, "notes_on_the_results": {"notes": ["The conductivity would be 19% higher without four-phonon scattering, and 1% lower in the relaxation-time approximation.", "Our own correction for the longest sound waves, which phono3py's mesh samples poorly, gives 10% of the conductivity.", "The grains' walls are taken to scatter every phonon. The conductivity in grains includes 0.09 W/(m K) of tunnelling, which was calculated again with the walls' scattering added to the modes' widths. The values by axis within one grain include tunnelling.", "Tunnelling isn't calculated again for the mean values without four-phonon scattering and with one isotope of each element, but is held at 0.09 W/(m K).", "By the fitted force constants, the lowest optical mode at Γ is 33 cm⁻¹, with 36% of its kinetic energy on Cs, 31% on Se (23% on Se2) and 30% on Pr; and the lowest mode of the waves that double the cell, at the zone-boundary point q = (1, 0, 0) ≡ (0, 1, 0), is 18 cm⁻¹, moving the atoms mostly along c, with 37% of its kinetic energy on Se (21% on Se2 and 16% on Se1), 33% on Hg and 29% on Pr. Under 40 cm⁻¹ the fit can be off by tens of cm⁻¹, and can hide a weak instability. A mode can be low because its atoms are heavy, so these shares needn't show which atom is held most loosely.", "A separate calculation of its harmonic spectrum, by frozen waves, found no imaginary mode at its own wavevectors.", "The remaining notes are on the crystal's structure and ground state.", "The ground state's band edges weren't searched for again with spin–orbit coupling, so its gap with that may be too wide."]}, "run_times": {"this_property": ["Drawing of randomly displaced supercells: 2 s on 4 vCPUs (AMD EPYC).", "Our DFT code, r²SCAN+rVV10 single point, 122 runs: from 11 s (36 atoms, 8 k-points) to 50 s (60 atoms, 12 k-points) on 16 vCPUs (AMD EPYC), summing to 42 min.", "Our DFT code, r²SCAN DFPT permittivity and Born charges with their ground state (12 atoms, 48 k-points, 256-point k-mesh for the field's response in a reduced basis): 6.3 min on 16 vCPUs (AMD EPYC).", "phono3py and FourPhonon, phonon Boltzmann transport with three-phonon scattering and randomly sampled four-phonon processes, after a fit of force constants to given forces (12 atoms, 750 three-phonon q-points): 3.5 min on 16 vCPUs (AMD EPYC).", "Together these used 14 vCPU-hours."]}}